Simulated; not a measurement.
{"formula": "TiRuPtGa", "space_group": "I-4m2", "property": "plasma frequency and Fermi velocity", "method": {"name": "r²SCAN", "program": "The DFT code and BoltzTraP2 26.3.1", "known_error": "In our tests on 28 metals, its plasma frequencies missed the measured ones by 13% in the median and were mostly too high, most of all in the magnets Fe and FeSn, at 1.7 and 2.6 times the measured."}, "notes": ["BoltzTraP2 interpolated the bands from 301 irreducible k-points. The sums over the Fermi surface are at 300 K, without spin–orbit coupling. The plasma frequency is Drude's, unscreened. All electrons are taken to have one mean free path λ, which isn't calculated. Correlations that make electrons heavier are left out."], "caution": "Some of these results are doubtful; see the notes after them.", "values": {"plasma_frequency_eV": 4.81, "rms_fermi_velocity_1e5_m_per_s": 7.08, "resistivity_times_mean_free_path_1e-16_ohm_m2": 15.1, "lowest_plasma_frequency_eV": 1.79, "highest_plasma_frequency_eV": 7.94, "resistivity_times_mean_free_path_along_best_axis_1e-16_ohm_m2": 5.6, "resistivity_times_mean_free_path_along_worst_axis_1e-16_ohm_m2": 99.6}, "structure": {"cell": {"a": 4.097, "c": 6.865}, "sites": [["Ti", "2a", 0, 0, 0], ["Ru", "2c", 0, 0.5, 0.25], ["Pt", "2d", 0, 0.5, 0.75], ["Ga", "2b", 0, 0, 0.5]], "relaxed_in": "r²SCAN", "starting_structure": "a calculated one from the Alexandria database"}, "ground_state": {"method": "r²SCAN", "program": "dft", "energy_above_hull_meV_per_atom": 0, "magnetic_order": "none"}, "notes_on_the_results": {"notes": ["The plasma frequency is 1.79 eV in the ab plane and 7.94 along c, with a root mean square of 4.81. On their own k-mesh, these sums have 0.25 states per eV and atom at the Fermi level.", "The resistivity times λ is 99.6 × 10⁻¹⁶ Ω m² in the ab plane and 5.60 along c, with a harmonic mean of 15.1.", "Its free electrons move almost only along one direction. Such a metal often opens a gap by a Peierls distortion, which needs a larger cell or less symmetry than the relaxation allows."]}, "run_times": {"this_property": ["r²SCAN single point with band energies, 3 runs (4 atoms, 800 k-points): from 16 s (bands at 126 k-points) to 18 s (bands at 301 k-points) on 4 vCPUs (AMD EPYC), summing to 50 s.", "BoltzTraP2, band interpolation and Boltzmann transport, 2 runs (4 atoms, 3 bands): 7 s (301 irreducible k-points) and 10 s (126 irreducible k-points) on 4 vCPUs (Intel Xeon).", "Together these used 4.5 vCPU-minutes."]}}